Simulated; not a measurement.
{"formula": "MoS2", "space_group": "P6_3/mmc", "property": "vacancy", "of": {"defect": "Mo vacancy", "charge": 0}, "method": {"name": "r²SCAN+rVV10 supercell, relaxed in a fixed cell", "program": "dft", "known_error": "In 25 pure metals the vacancy's energy was 0.3 eV from the measured one on average and up to 1.1 eV off, and five vacancies other than O's in compounds with a gap were 0.2 to 1.1 eV too low; no alloy or metallic compound was checked, and of magnetic compounds only two oxides, whose O vacancies were 0.3 and 0.9 eV too high."}, "notes": ["It is in a supercell of 72 atoms that repeats every 11.0 Å.", "In the compound the chemical potential of Mo is at most its element's, and wherever it is lower, the vacancy costs less by as much.", "A hybrid might put the form with bonded anions lowest, since a functional without exact exchange favours holes that are spread out. HSE with 34.5% exact exchange and spin–orbit coupling puts the Te–Te pair of CdTe's Cd vacancy 0.52 eV under the tetrahedral form (Kavanagh et al., arXiv:2103.00984).", "This functional tends to spread holes that may really be localised, with a distortion and a deep level, and no starting structure was made to localise a single one.", "Only the neutral defect was calculated, though in a crystal with a gap a charged one may cost less."], "caution": "The crystal's structure or ground state is in some doubt; see the notes after the results.", "values": {"formation_energy_with_its_atom_put_in_its_element_eV": 7.33, "the_same_with_no_atom_moved_eV": 7.58, "element_as": "bcc Mo (space group Im-3m)", "change_of_net_moment_muB": 0.0}, "structure": {"cell": {"a": 3.176, "c": 12.514}, "sites": [["Mo", "2b", 0, 0, 0.25], ["S", "4f", "1/3", "2/3", 0.1258]], "relaxed_in": "r²SCAN+rVV10", "starting_structure": "a calculated one from the Materials Project"}, "ground_state": {"method": "r²SCAN+rVV10", "program": "dft", "energy_above_hull_meV_per_atom": 5, "magnetic_order": "none"}, "notes_on_the_results": {"notes": ["Relaxing moves the nearest atoms: 6 S by 0.05 Å outwards.", "The crystal's gap in r²SCAN+rVV10 is 1.04 eV, and the vacancy leaves 2.0 empty states in it, about 0.4 eV above the valence band, and 4.0 holes in the valence band or near it. Electrons or holes crowd the band of so small a cell, and an estimate of that, 0.09 eV, has been taken off the energy.", "A learned potential (PET-OMat) gave DFT its first guess. It also pushed the atoms around this vacancy to look for other minima, and found two low ones. None of those led DFT to a clearly lower form. Five further starting structures for DFT had a new bond or two between the vacancy's anions. Those gave no clearly lower form. Also relaxed: the same site from a starting structure with bonded anions, 0.06 eV higher (its largest move is Mo's 0.07 Å); the same site from a starting structure with bonded anions, 0.12 eV higher (its largest move is S's 1.61 Å and its shortest new contact is S–S at 2.04 Å); the same site from a pushed guess, 0.17 eV higher (its largest move is S's 0.65 Å and its shortest new contact is S–S at 2.05 Å); the same site from a starting structure with bonded anions, 0.79 eV higher.", "The remaining notes are on the crystal's structure and ground state.", "The crystal lies 5 meV per atom above another structure of this formula, a measured one (COD 1531960) in space group P6_3/mmc too but with its atoms arranged differently.", "At its size, the gap in r²SCAN+rVV10 is typically 20 to 40% too narrow, by our tests, and can be under half the real one."]}, "run_times": {"this_property": ["The learned potential PET-OMat, relaxations of a supercell with a vacancy (71 atoms, 1 defect position): 43 s on 16 vCPUs (AMD EPYC).", "r²SCAN+rVV10 relaxation in a fixed cell, 9 runs (2×2×2 k-mesh): from 26 s (71 atoms, 6 steps) to 3.2 min (71 atoms, 13 steps) on 16 vCPUs, summing to 12 min.", "r²SCAN+rVV10 single point, 20 runs (71 atoms): from 18 s (2×2×2 k-mesh) to 95 s (2×2×2 k-mesh, spin-polarised) on 16 vCPUs, summing to 17 min.", "r²SCAN+rVV10 single point, 2 runs (6 atoms): 7 s (324 k-points) and 7 s (96 k-points) on 4 vCPUs (AMD EPYC).", "Together these used 8.0 vCPU-hours.", "Its runs, timed or not, include those on the perfect crystal, but not any shared ones behind its element's energy."]}}